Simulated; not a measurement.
{"formula": "FeCo2GaN", "space_group": "P4/mmm", "property": "relaxed structure and formation energy", "method": {"name": "r²SCAN", "program": "dft", "known_error": "On magnetic metals in our tests, it missed measured formation enthalpies by 0.08 eV per atom and volumes by 2% on average. Its competing phases and elements may have used any of our builds. Put on one zero, their energies agreed within 0.13 meV per atom in nine of ten, but about one magnetic run in fifty ended in another state."}, "notes": ["A learned potential took the relaxation's first steps, and DFT finished it. No distortion of lower symmetry was looked for, except any that an order of spins or orbitals brings, so the crystal may be unstable against one.", "The hull is built from a list of measured and predicted phases of these elements, in the same method. Most of those were relaxed by a learned potential and then loosely by DFT, which in a few left the potential's cell as it was.", "In our tests the cohesive energies of 22 transition metals missed by 0.4 eV per atom on average, and a compound carries its elements' errors in proportion.", "The states at the Fermi level are averaged over about 0.1 eV.", "Our list of phases has no other structure of this formula, so none was compared.", "r²SCAN can give a metal moments that are too large, or that the real one lacks, and can choose the wrong order.", "r²SCAN puts the magnetic metals Cr, Fe and Co too low in energy beside many of their compounds, so this crystal's energy above the hull may be too high."], "structure": {"cell": {"a": 3.721, "c": 3.787}, "sites": [["Fe", "1a", 0, 0, 0], ["Co", "2e", 0, 0.5, 0.5], ["Ga", "1c", 0.5, 0.5, 0], ["N", "1b", 0, 0, 0.5]], "relaxed_in": "r²SCAN", "before_relaxation": {"source": "a calculated one from the Alexandria database", "space_group": "P4/mmm", "cell": {"a": 3.745, "c": 3.785}, "sites": [["Fe", "1a", 0, 0, 0], ["Co", "2e", 0, 0.5, 0.5], ["Ga", "1c", 0.5, 0.5, 0], ["N", "1b", 0, 0, 0.5]]}}, "values": {"formation_energy_eV_per_atom": -0.081, "energy_above_hull_meV_per_atom": 269, "cohesive_energy_eV_per_atom": 4.43, "band_gap_eV": 0.0, "states_at_fermi_level_per_eV_per_atom": 0.38, "unenhanced_sommerfeld_coefficient_mJ_per_K2_per_mol_of_atoms": 0.9, "density_g_per_cm3": 8.15, "volume_Å3_per_atom": 10.49, "magnetic_order": "antiferromagnetic", "kind_of_order_is_decided_in_this_method": true, "net_moment_μB_per_formula_unit": 0.0, "dimensions_of_bonding": 3, "is_polar": false, "nearest_neighbours_Å": {"Co–N": 1.86, "Fe–N": 1.89, "Fe–Ga": 2.63}, "neighbours": {"Fe": "2 N at 1.89 Å (180° apart), 4 Ga at 2.63 Å and 8 Co at 2.65 Å", "Co": "2 N at 1.86 Å (180° apart), 4 Co at 2.63 Å, 4 Fe at 2.65 Å and 4 Ga at 2.65 Å", "Ga": "4 Fe at 2.63 Å and 8 Co at 2.65 Å [cuboctahedron]", "N": "4 Co at 1.86 Å and 2 Fe at 1.89 Å [NCo₄Fe₂ octahedron]"}, "shortest_distances_of_other_pairs_Å": {"Fe–Fe": 3.72, "Ga–Ga": 3.72}, "lowest_mixture_of_other_formulas": [{"formula": "Fe3Co4", "space_group": "I4/mmm", "share_of_atoms": 0.467, "formation_energy_eV_per_atom": -0.189, "structure_is_from": "Alexandria"}, {"formula": "GaN", "space_group": "P6_3mc", "share_of_atoms": 0.4, "formation_energy_eV_per_atom": -0.653, "structure_is_from": "the Materials Project"}, {"formula": "Co", "share_of_atoms": 0.133}], "energy_above_that_mixture_meV_per_atom": 269}, "notes_on_the_results": {"notes": ["The formation energy is relative to ferromagnetic bcc Fe, ferromagnetic fcc Co (lower in r²SCAN than its usual form), α-Ga and N₂ molecules.", "In its magnetic order, a distortion shifts atoms by up to 0.03 Å, which is averaged out in the structure that is given. Before that averaging, Fe has 2 N at 1.87 and 1.92 Å."]}, "run_times": {"relaxation_and_ground_state": ["The learned potential PET-OMat, first guess at the structure, which DFT may not use (5 atoms): 12 s on 4 vCPUs (AMD EPYC).", "r²SCAN single point, 19 runs: from 5 s (5 atoms, 864 k-points, light settings) to 28 s (10 atoms, 432 k-points, spin-polarised, light settings) on 4 vCPUs (AMD EPYC), summing to 5.0 min.", "r²SCAN single point, 3 runs (10 atoms, spin-polarised, light settings): from 9 s (7×7×7 k-mesh) to 13 s (432 k-points) on 16 vCPUs (AMD EPYC), summing to 33 s.", "r²SCAN relaxation, 2 runs (5 atoms, 686 k-points, spin-polarised): 16 s (6 steps) and 35 s (7 steps) on 4 vCPUs (AMD EPYC).", "r²SCAN relaxation, 3 runs (10 atoms, spin-polarised): from 10 s (384 k-points, 5 steps) to 24 s (7×7×7 k-mesh, 9 steps) on 16 vCPUs (AMD EPYC), summing to 50 s.", "r²SCAN single point with band energies (10 atoms, 800 k-points, bands at 205 k-points, spin-polarised): 19 s on 16 vCPUs (AMD EPYC).", "Together these used 51 vCPU-minutes."]}}